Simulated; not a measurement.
{"material": "Ru₂B₃ on α-Ga₂O₃(0001)", "family": "contacts to zinc oxide and gallium oxide", "design": {"semiconductor": "alpha-Ga2O3", "face": "(0001)", "contact": "Ru2B3"}, "name": "Ru₂B₃ on α-Ga₂O₃(0001)", "semiconductor": "alpha-Ga2O3", "semiconductor_face": "(0001)", "contact": "Ru2B3", "contact_structure": "relaxed from COD 1510952", "contact_space_group": "P6_3/mmc", "spin": "none, so any magnetic order is left out", "terminating_element": null, "segregated_element": null, "method": "Periodic cells of alternating semiconductor and contact, each with two interfaces and its own orientation of the contact, which takes the strain. The learned potential PET-MAD chose each cell's endings and arrangement. Our DFT code then relaxed all but the semiconductor's middle in r²SCAN (PAW, 480 eV). A barrier joins r²SCAN's Fermi level to the bulk's HSE06 band edges through the electrostatic potential in that middle, with spin–orbit coupling in the valence edge. It and the interface energy are means of the cell's two interfaces. The interface energy is against the bulk semiconductor and the strained contact, whose strain energy is the learned potential's, at the chemical potentials given, which are in the middle of any range that is left free, and against the pure element for any added atoms. That with no reservoir has each cell at the potentials that favour it least, of those that the two crystals allow. A relaxation has settled once its forces are under 0.12 eV/Å and the next step promises under 0.03 eV, or once they are under 0.35 eV/Å and two steps have gained under 0.03 eV.", "check_against_measurements": {"summary": "This method failed its comparison with measurements on such contacts. Against published electron barriers of 28 contacts on ZnO and β-Ga₂O₃, it was 0.57 eV off (root mean square), and 0.28 eV too low on average. The difference between two contacts was 0.75 eV off, which is worse than the 0.25 eV of predicting none, as it makes barriers vary with the metal far more than measured ones do. Compounds and interface energies are unchecked. That comparison came before the search was made to favour stoichiometric faces, and a rerun of most of its cases was still worse than predicting none. The calculated gaps of ZnO and β-Ga₂O₃ are only 2.50 and 4.19 eV, against a measured 3.35 (as quoted in Allen's thesis, University of Canterbury, 2008) and 4.88 (as quoted by Mock et al., Physical Review B 96, 245205, 2017), so hole barriers are probably too low. So these values are this method's, and aren't known to be a real contact's.", "properties": {}}, "notes": ["every interface is clean and at 0 K; the search lets the outer 3 to 4 Å of each crystal mix, which for a reactive metal can take up most or all of the contact, as that may be only 11 Å thick", "the search is short and can miss the lowest arrangement, and the barriers have no image lowering or band bending", "the k-mesh is shifted to leave out the zone's centre, so states at a band's very edge aren't sampled; a negative barrier means that the Fermi level lies in the band, and its size is rough", "VASP supplied the band edges' small steps from the k-mesh to the true extrema, and the spin–orbit shift", "in choosing the cells, any more or less O than a stoichiometric face has was priced at whichever end of the semiconductor's range of chemical potentials favours it least"], "caution": "Some of these results are doubtful; see the notes after them.", "electron_barrier_eV": 1.04, "hole_barrier_eV": 3.58, "hse06_band_gap_eV": 4.62, "interface_energy_J_per_m2": -0.55, "interface_energy_with_no_reservoir_J_per_m2": 1.37, "values_are": "means over the cells", "cells_without_a_result": 0, "barrier_standard_error_eV": 0.27, "barrier_standard_error_is": "from the 0.27 eV by which such a contact's cells usually scatter", "chemical_potentials_against_the_elements_eV": {"Ga": -2.59, "O": -1.72, "Ru": -0.45, "B": -0.3}, "cells": [{"contact_face": "(0001)", "contact_strains_percent": [-1.1, -1.1], "area_angstrom2": 43.0, "formula": "B36Ga40O66Ru24", "electron_barrier_eV": 1.04, "hole_barrier_eV": 3.58, "interface_energy_J_per_m2": -0.55, "rough_electron_barriers_at_the_semiconductors_upper_and_lower_faces_from_the_field_in_its_middle_eV": [1.16, 0.93], "k_mesh": [6, 4, 1], "largest_force_eV_per_angstrom": 0.054, "relaxation_settled": true, "thickest_mixed_layer_angstrom": 0.0, "contact_atoms": 60, "contact_atoms_over_3.6_angstrom_from_the_semiconductors": 36, "structure_from_the_learned_potential": {"lattice_angstrom": [[4.984, 0.0, 0.0], [0.0, 8.633, 0.0], [-1.659, 0.009, 37.377]], "species": ["B", "B", "B", "B", "B", "B", "Ru", "Ru", "Ru", "Ru", "Ru", "Ru", "B", "B", "B", "B", "B", "B", "O", "O", "O", "O", "O", "O", "Ga", "Ga", "Ga", "Ga", "O", "O", "O", "O", "O", "O", "Ga", "Ga", "Ga", "Ga", "O", "O", "O", "O", "O", "O", "Ga", "Ga", "Ga", "Ga", "O", "O", "O", "O", "O", "O", "Ga", "Ga", "Ga", "Ga", "O", "O", "O", "O", "O", "O", "Ga", "Ga", "Ga", "Ga", "O", "O", "O", "O", "O", "O", "Ga", "Ga", "Ga", "Ga", "O", "O", "O", "O", "O", "O", "Ga", "Ga", "Ga", "Ga", "O", "O", "O", "O", "O", "O", "Ga", "Ga", "Ga", "Ga", "O", "O", "O", "O", "O", "O", "Ga", "Ga", "Ga", "Ga", "O", "O", "O", "O", "O", "O", "Ga", "Ga", "Ga", "Ga", "O", "O", "O", "O", "O", "O", "B", "B", "B", "B", "B", "B", "Ru", "Ru", "Ru", "Ru", "Ru", "Ru", "B", "B", "B", "B", "B", "B", "Ru", "Ru", "Ru", "Ru", "Ru", "Ru", "B", "B", "B", "B", "B", "B", "B", "B", "B", "B", "B", "B", "Ru", "Ru", "Ru", "Ru", "Ru", "Ru"], "cartesian_positions_angstrom": [[0.817, 7.197, -15.408], [3.338, 0.007, -15.408], [3.309, 2.88, -15.408], [0.846, 4.324, -15.408], [0.835, 1.42, -15.409], [3.328, 5.736, -15.409], [2.495, 7.19, -14.07], [0.003, 2.874, -14.07], [4.987, 5.752, -14.059], [2.494, 1.435, -14.059], [2.494, 4.313, -14.045], [4.986, 8.629, -14.045], [3.319, 5.818, -12.569], [0.783, 4.266, -12.569], [0.899, 7.159, -12.57], [3.276, 8.582, -12.569], [0.827, 1.501, -12.569], [3.391, 2.842, -12.57], [0.711, 4.269, -11.23], [3.346, 5.881, -11.231], [3.204, 8.586, -11.23], [0.932, 7.111, -11.231], [0.854, 1.565, -11.231], [3.424, 2.794, -11.231], [2.493, 1.437, -10.249], [0.001, 5.753, -10.249], [2.493, 7.193, -9.924], [0.001, 2.876, -9.924], [4.029, 1.461, -8.993], [4.198, 7.072, -8.992], [1.745, 0.097, -8.992], [1.706, 2.756, -8.992], [4.237, 4.414, -8.992], [1.537, 5.777, -8.994], [0.0, -0.001, -8.163], [2.492, 4.316, -8.163], [2.492, 1.438, -7.495], [4.984, 5.755, -7.495], [0.759, 7.329, -6.749], [3.477, 8.628, -6.747], [0.984, 4.312, -6.747], [3.243, 5.624, -6.747], [3.251, 3.012, -6.748], [0.75, 1.308, -6.747], [0.0, 2.877, -5.897], [2.492, 7.194, -5.898], [4.984, -0.0, -5.3], [2.492, 4.316, -5.3], [1.74, 8.507, -4.504], [4.223, 1.569, -4.504], [1.514, 2.873, -4.504], [4.232, 4.19, -4.504], [1.731, 5.886, -4.504], [4.006, 7.189, -4.504], [2.492, 1.439, -3.657], [0.0, 5.755, -3.657], [0.0, 2.878, -3.064], [2.492, 7.194, -3.064], [0.757, 4.445, -2.24], [3.249, 2.75, -2.24], [0.979, 1.439, -2.24], [3.249, 0.128, -2.24], [0.757, 7.066, -2.24], [3.471, 5.755, -2.24], [2.492, 4.316, -1.417], [0.0, 0.0, -1.417], [2.492, 1.439, -0.823], [0.0, 5.755, -0.823], [4.228, 1.311, 0.0], [1.736, 3.006, 0.0], [4.005, 4.316, 0.0], [1.736, 5.627, 0.0], [4.228, 7.322, 0.0], [1.513, 8.633, 0.0], [0.0, 2.878, 0.823], [2.492, 7.194, 0.823], [2.492, 4.316, 1.417], [4.984, 8.633, 1.417], [3.249, 5.884, 2.24], [0.757, 4.188, 2.24], [3.471, 2.878, 2.24], [0.757, 1.567, 2.24], [3.249, 8.505, 2.24], [0.979, 7.194, 2.24], [0.0, 5.755, 3.064], [2.492, 1.439, 3.064], [0.0, 2.878, 3.657], [2.492, 7.194, 3.657], [1.732, 2.748, 4.504], [4.233, 4.442, 4.506], [1.515, 5.76, 4.504], [4.224, 7.065, 4.504], [1.74, 0.126, 4.505], [4.007, 1.443, 4.504], [2.493, 4.317, 5.301], [4.985, 8.633, 5.301], [0.001, 5.757, 5.897], [2.493, 1.44, 5.897], [3.244, 3.009, 6.746], [3.477, 8.638, 6.747], [0.985, 4.321, 6.747], [0.752, 7.326, 6.747], [3.252, 5.621, 6.749], [0.759, 1.305, 6.748], [4.985, 2.879, 7.493], [2.494, 7.195, 7.493], [4.986, 8.634, 8.165], [2.494, 4.317, 8.165], [1.749, 8.536, 8.99], [1.705, 5.879, 8.991], [4.242, 4.219, 8.99], [4.198, 1.562, 8.992], [1.537, 2.853, 8.991], [4.03, 7.17, 8.992], [2.494, 1.439, 9.923], [0.002, 5.755, 9.924], [2.495, 7.194, 10.245], [0.003, 2.878, 10.245], [3.241, 0.045, 11.216], [0.838, 7.1, 11.216], [3.33, 2.784, 11.216], [0.749, 4.361, 11.216], [0.914, 1.492, 11.216], [3.406, 5.808, 11.217], [3.328, 0.05, 12.554], [3.283, 2.851, 12.554], [0.836, 4.367, 12.554], [0.791, 7.168, 12.554], [0.874, 1.409, 12.554], [3.366, 5.726, 12.554], [1.67, 5.753, 14.044], [4.162, 1.437, 14.044], [4.161, 7.199, 14.045], [4.155, 4.317, 14.045], [1.663, 0.001, 14.045], [1.668, 2.883, 14.045], [0.834, 4.326, 15.391], [0.83, 7.193, 15.391], [3.335, 5.758, 15.391], [3.323, 2.877, 15.391], [0.843, 1.441, 15.391], [3.326, 0.01, 15.391], [1.666, -0.001, 16.893], [4.157, 7.194, 16.893], [1.665, 2.878, 16.893], [4.158, 1.439, 16.893], [1.666, 5.756, 16.893], [4.158, 4.315, 16.893], [3.328, 0.002, 18.278], [0.835, 7.195, 18.278], [3.328, 2.879, 18.278], [0.836, 1.44, 18.278], [3.328, 5.756, 18.278], [0.836, 4.318, 18.278], [1.667, 0.0, 19.082], [4.161, 7.196, 19.082], [1.669, 2.879, 19.082], [4.16, 1.441, 19.082], [1.668, 5.758, 19.082], [4.159, 4.317, 19.082], [3.328, 0.002, 20.47], [0.836, 7.196, 20.469], [3.328, 2.879, 20.469], [0.836, 1.44, 20.468], [3.328, 5.757, 20.468], [0.836, 4.318, 20.47]]}, "structure_relaxed_in_r2scan": {"lattice_angstrom": [[4.984, 0.0, 0.0], [0.0, 8.633, 0.0], [-1.653, 0.002, 37.398]], "species": ["B", "B", "B", "B", "B", "B", "Ru", "Ru", "Ru", "Ru", "Ru", "Ru", "B", "B", "B", "B", "B", "B", "O", "O", "O", "O", "O", "O", "Ga", "Ga", "Ga", "Ga", "O", "O", "O", "O", "O", "O", "Ga", "Ga", "Ga", "Ga", "O", "O", "O", "O", "O", "O", "Ga", "Ga", "Ga", "Ga", "O", "O", "O", "O", "O", "O", "Ga", "Ga", "Ga", "Ga", "O", "O", "O", "O", "O", "O", "Ga", "Ga", "Ga", "Ga", "O", "O", "O", "O", "O", "O", "Ga", "Ga", "Ga", "Ga", "O", "O", "O", "O", "O", "O", "Ga", "Ga", "Ga", "Ga", "O", "O", "O", "O", "O", "O", "Ga", "Ga", "Ga", "Ga", "O", "O", "O", "O", "O", "O", "Ga", "Ga", "Ga", "Ga", "O", "O", "O", "O", "O", "O", "Ga", "Ga", "Ga", "Ga", "O", "O", "O", "O", "O", "O", "B", "B", "B", "B", "B", "B", "Ru", "Ru", "Ru", "Ru", "Ru", "Ru", "B", "B", "B", "B", "B", "B", "Ru", "Ru", "Ru", "Ru", "Ru", "Ru", "B", "B", "B", "B", "B", "B", "B", "B", "B", "B", "B", "B", "Ru", "Ru", "Ru", "Ru", "Ru", "Ru"], "cartesian_positions_angstrom": [[0.815, 7.202, -15.439], [3.337, 0.005, -15.437], [3.308, 2.885, -15.438], [0.845, 4.322, -15.437], [0.826, 1.426, -15.438], [3.318, 5.743, -15.438], [2.485, 7.196, -14.044], [-0.007, 2.879, -14.044], [4.978, 5.753, -14.027], [2.485, 1.437, -14.027], [2.485, 4.317, -14.034], [4.977, 8.634, -14.034], [3.36, 5.913, -12.545], [0.688, 4.267, -12.546], [0.951, 7.085, -12.545], [3.18, 8.584, -12.546], [0.868, 1.597, -12.545], [3.443, 2.768, -12.545], [0.704, 4.269, -11.196], [3.347, 5.891, -11.197], [3.196, 8.586, -11.196], [0.936, 7.106, -11.197], [0.855, 1.574, -11.197], [3.428, 2.789, -11.197], [2.493, 1.438, -10.237], [0.001, 5.754, -10.238], [2.492, 7.194, -9.925], [0.001, 2.877, -9.926], [4.027, 1.465, -8.959], [4.195, 7.07, -8.959], [1.747, 0.097, -8.961], [1.703, 2.754, -8.959], [4.242, 4.413, -8.96], [1.535, 5.78, -8.96], [-0.0, -0.0, -8.168], [2.494, 4.316, -8.168], [2.492, 1.438, -7.499], [4.985, 5.756, -7.499], [0.753, 7.328, -6.72], [3.477, 8.634, -6.719], [0.984, 4.316, -6.721], [3.248, 5.623, -6.72], [3.246, 3.009, -6.72], [0.754, 1.306, -6.72], [0.0, 2.878, -5.901], [2.492, 7.194, -5.901], [4.984, 0.0, -5.305], [2.492, 4.317, -5.306], [1.737, 8.505, -4.483], [4.226, 1.569, -4.484], [1.513, 2.876, -4.484], [4.229, 4.188, -4.483], [1.735, 5.885, -4.484], [4.005, 7.193, -4.484], [2.492, 1.439, -3.657], [0.0, 5.755, -3.657], [0.0, 2.878, -3.064], [2.492, 7.194, -3.064], [0.757, 4.445, -2.24], [3.249, 2.75, -2.24], [0.979, 1.439, -2.24], [3.249, 0.128, -2.24], [0.757, 7.066, -2.24], [3.471, 5.755, -2.24], [2.492, 4.316, -1.417], [0.0, 0.0, -1.417], [2.492, 1.439, -0.823], [0.0, 5.755, -0.823], [4.228, 1.311, 0.0], [1.736, 3.006, 0.0], [4.005, 4.316, 0.0], [1.736, 5.627, 0.0], [4.228, 7.322, 0.0], [1.513, 8.633, 0.0], [0.0, 2.878, 0.823], [2.492, 7.194, 0.823], [2.492, 4.316, 1.417], [4.984, 8.633, 1.417], [3.249, 5.884, 2.24], [0.757, 4.188, 2.24], [3.471, 2.878, 2.24], [0.757, 1.567, 2.24], [3.249, 8.505, 2.24], [0.979, 7.194, 2.24], [0.0, 5.755, 3.064], [2.492, 1.439, 3.064], [0.0, 2.878, 3.657], [2.492, 7.194, 3.657], [1.735, 2.749, 4.481], [4.228, 4.445, 4.48], [1.512, 5.757, 4.482], [4.227, 7.065, 4.481], [1.736, 0.128, 4.48], [4.005, 1.44, 4.482], [2.492, 4.317, 5.306], [4.984, 8.633, 5.306], [-0.001, 5.755, 5.9], [2.491, 1.439, 5.9], [3.246, 3.011, 6.717], [3.476, 8.633, 6.716], [0.984, 4.316, 6.717], [0.754, 7.327, 6.717], [3.244, 5.624, 6.717], [0.751, 1.308, 6.717], [4.983, 2.879, 7.499], [2.492, 7.196, 7.499], [4.984, 8.634, 8.17], [2.492, 4.317, 8.17], [1.751, 8.535, 8.957], [1.701, 5.886, 8.952], [4.244, 4.219, 8.956], [4.194, 1.569, 8.953], [1.53, 2.847, 8.953], [4.022, 7.164, 8.952], [2.492, 1.439, 9.912], [0.0, 5.756, 9.912], [2.493, 7.195, 10.243], [0.0, 2.879, 10.243], [3.25, 0.05, 11.168], [0.826, 7.104, 11.167], [3.318, 2.787, 11.167], [0.758, 4.366, 11.168], [0.91, 1.482, 11.168], [3.403, 5.798, 11.168], [3.348, 0.068, 12.513], [3.253, 2.848, 12.513], [0.856, 4.385, 12.513], [0.761, 7.165, 12.513], [0.872, 1.398, 12.514], [3.364, 5.714, 12.514], [1.676, 5.753, 14.006], [4.168, 1.436, 14.006], [4.164, 7.203, 14.008], [4.156, 4.316, 14.007], [1.664, -0.0, 14.007], [1.671, 2.886, 14.008], [0.834, 4.327, 15.407], [0.829, 7.191, 15.41], [3.335, 5.755, 15.409], [3.321, 2.874, 15.41], [0.843, 1.438, 15.409], [3.326, 0.011, 15.407], [1.666, -0.0, 16.888], [4.155, 7.196, 16.888], [1.663, 2.879, 16.888], [4.159, 1.443, 16.888], [1.667, 5.76, 16.888], [4.158, 4.316, 16.888], [3.329, 0.003, 18.298], [0.835, 7.196, 18.302], [3.327, 2.879, 18.302], [0.836, 1.44, 18.302], [3.329, 5.757, 18.302], [0.837, 4.319, 18.298], [1.664, 0.0, 19.074], [4.162, 7.193, 19.075], [1.67, 2.876, 19.075], [4.161, 1.446, 19.075], [1.669, 5.762, 19.075], [4.156, 4.317, 19.074], [3.333, 0.002, 20.48], [0.838, 7.197, 20.491], [3.33, 2.88, 20.491], [0.838, 1.44, 20.491], [3.331, 5.756, 20.491], [0.841, 4.318, 20.48]]}}], "notes_on_the_results": {"notes": ["in cell 1 the two interfaces together hold much more O than the semiconductor's formula gives, as the search could add and remove atoms; a real contact with less O to draw on could have another barrier", "a negative interface energy may mean that the two crystals gain by reacting, or may come from where a free chemical potential was put in its range. The barrier is that of the arrangements found, and another search could give a different one", "the search could add or remove atoms at the chemical potentials given, as if from a reservoir, and the interface energy includes what that gained; had the two crystals been their only source, with pure elements left over, the same cells would give 1.37 J/m², or less if those elements reacted in turn"]}, "run_times": ["structure search with the learned potential PET-MAD (166 atoms): 1,669 s on 16 vCPUs (AMD EPYC).", "r²SCAN relaxation in our DFT code (166 atoms): 378 s on 16 vCPUs (Intel Xeon).", "r²SCAN single point in our DFT code (166 atoms): 1,099 s on 16 vCPUs (Intel Xeon)."]}